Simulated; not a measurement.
{"formula": "EuZnSbF", "space_group": "P4/nmm", "property": "Mössbauer parameters", "of": {"nucleus": "121Sb"}, "method": {"name": "r²SCAN", "program": "dft", "known_error": "In our tests its isomer shifts missed 16 measured ones by 0.5 mm/s on average, and its quadrupole couplings missed 83 measured ones of various elements, three of them Sb's, by 10% in the median."}, "notes": ["The parameters are for atoms at rest. Velocities are for the γ ray of 37.13 keV. The coupling is eQVzz, for the ground level's tabulated quadrupole moment Q of −543 mb (Stone, IAEA, INDC(NDS)-0833, 2021).", "The hyperfine field rests on the calculated magnetic order, leaves out its orbital and dipolar parts, and isn't given as a value. At Sb in Pd₂MnSb it was 15% too large (Phys. Rev. C 13, OSTI 7362589).", "The isomer shift is against InSb, from the density at the nucleus by a straight line that is fitted to the measured shifts of 16 sites. In our tests that line put InSb itself at +0.47 mm/s, and not at zero. How well it ranks similar crystals hasn't been tested.", "Spin–orbit coupling is left out, which can move the gradients at and beside Eu and Sb. In our tests it moved some heavy elements' by next to nothing, and Bi's in Bi₂Se₃ by over half.", "The gradients are those of the magnetic state, whose order, uneven filling of the orbitals or slight distortion can give a site a gradient or an asymmetry that the structure's symmetry forbids.", "The remaining notes are on the crystal's structure and ground state.", "r²SCAN can make the volume of a compound of divalent Eu 5% too small.", "r²SCAN puts europium's filled 4f states too high, so the real gap may be much wider than r²SCAN's.", "r²SCAN can choose the wrong magnetic order, or give one to a crystal that really has none."], "caution": "The crystal's structure or ground state is in some doubt; see the notes after the results.", "values": {"sites": {"Sb": {"isomer_shift_mm_per_s": 1.01, "quadrupole_coupling_mm_per_s": -0.59, "Vzz_1e21_V_per_m2": 1.36, "asymmetry": 0.11, "Vzz_axis": "along c", "contact_hyperfine_field_T": null}}}, "structure": {"origin_choice": 2, "cell": {"a": 4.271, "c": 9.325}, "sites": [["Eu", "2c", 0.25, 0.25, 0.3564], ["Zn", "2a", 0.75, 0.25, 0], ["Sb", "2c", 0.25, 0.25, 0.8188], ["F", "2b", 0.75, 0.25, 0.5]], "relaxed_in": "r²SCAN", "starting_structure": "a calculated one from the Open Quantum Materials Database"}, "ground_state": {"method": "r²SCAN", "program": "dft", "energy_above_hull_meV_per_atom": 0, "magnetic_order": "antiferromagnetic", "kind_of_order_is_decided_in_this_method": false}, "notes_on_the_results": {"notes": ["At Sb the calculation gives a contact hyperfine field of size 0.1 T.", "By Löwdin's projections, Sb's valence shell holds 1.63 s and 4.34 p electrons, of which the p orbital along the axis of Vzz holds 1.46 electrons, and the two across it 1.44 each on average. These counts move charge from anions to cations, so they compare only between sites with like neighbours, and to about 0.03 electron. In our tests an imbalance of under 0.2 electron followed the gradient poorly. In a few test crystals an s electron was worth about −19 mm/s of shift, and a p electron +1.", "The remaining notes are on the crystal's structure and ground state.", "Going by its formulas, the lowest mixture of competing phases holds more trivalent Eu than the crystal does. r²SCAN binds that ion too weakly, and so puts the crystal too low against that mixture.", "The magnetic order is undecided, since the lowest states are too close to rank with confidence."]}, "run_times": {"this_property": ["r²SCAN single point with electric field gradients, 2 runs (16 atoms, spin-polarised): 60 s (256 k-points) and 2.3 min (576 k-points) on 16 vCPUs (AMD EPYC).", "r²SCAN single point (16 atoms, 256 k-points, spin-polarised): 82 s on 16 vCPUs (AMD EPYC).", "Together these used 74 vCPU-minutes."]}}